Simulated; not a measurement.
{"formula": "Cs3Nb2I9", "space_group": "P6_3/mmc", "property": "magnetic ground state among collinear orders", "method": {"name": "r²SCAN+rVV10", "program": "dft", "known_error": "On insulators without a U in our tests, it told rightly whether a magnet has a net moment or is an antiferromagnet in 124 of 135, missed measured ordered moments by 0.4 μB on average, and gave an order to 9 of 22 that really have none. Its competing phases and elements may have used any of our builds. Put on one zero, their energies agreed within 0.13 meV per atom in nine of ten, but about one magnetic run in fifty ended in another state."}, "notes": ["The moments are spins alone, and a site's is that within a sphere whose radius is about 0.4 of its atom's shortest bond. That holds only a third to three quarters of a 4d or 5d ion's spin.", "A label such as I1 counts that element's sites, in the structure's order.", "The values with spin–orbit coupling rest on a further run, with no atom moved and the spins started along c. All the others leave it out.", "Without a U, the gap in r²SCAN+rVV10 of a compound with moments on an open d shell can be several times too narrow."], "caution": "Some of these results are doubtful; see the notes after them.", "structure": {"cell": {"a": 8.249, "c": 19.347}, "sites": [["Cs", "2b", 0, 0, 0.25], ["Cs", "4f", "1/3", "2/3", 0.0713], ["Nb", "4f", "1/3", "2/3", 0.6784], ["I", "6h", 0.492, 0.984, 0.25], ["I", "12k", 0.1716, 0.3432, 0.5919]], "relaxed_in": "r²SCAN+rVV10", "starting_structure": "a calculated one from the Materials Project"}, "values": {"magnetic_order": "antiferromagnetic", "kind_of_order_is_decided_in_this_method": true, "net_moment_μB_per_formula_unit": 0.0, "site_moments_μB": {"Nb": [0.63, -0.63], "I1": [0.03, -0.03]}, "with_spin_orbit": {"sizes_of_spin_moments_μB": {"Nb": 0.63}}, "without_it_on_the_same_k_points": {"sizes_of_spin_moments_μB": {"Nb": 0.63}}, "list_of_orders": [{"order": "the ground state's order (spins opposed in none of the Nb–Nb pairs at 2.77 Å, 2/3 at 8.26 Å and 1/3 at 8.39 Å)", "energy_meV_per_magnetic_atom": -10.8}, {"order": "spins opposed in none of the Nb–Nb pairs at 2.77 Å, 2/3 at 8.26 Å and 2/3 at 8.39 Å", "energy_meV_per_magnetic_atom": -10.8}, {"order": "parallel spins", "energy_meV_per_magnetic_atom": 0}, {"order": "spins opposed in none of the Nb–Nb pairs at 2.77 Å, none at 8.26 Å and all at 8.39 Å", "energy_meV_per_magnetic_atom": 0.1}, {"order": "spins opposed in all of the Nb–Nb pairs at 2.77 Å, 2/3 at 8.26 Å and 1/3 at 8.39 Å (0.8 μB on Nb)", "energy_meV_per_magnetic_atom": 106}]}, "ground_state": {"method": "r²SCAN+rVV10", "program": "dft", "energy_above_hull_meV_per_atom": 0}, "notes_on_the_results": {"notes": ["By their coarse meshes of k-points, the list's energies can be several meV off.", "Spins are parallel out to 2.77 Å, and opposed in 2/3 of the Nb–Nb pairs at 8.25 Å and in 1/3 at 8.39 Å. The spins form (100) layers 2.4 to 4.8 Å apart, two up and two down.", "This is the lowest state found from ten collinear starts. The list's distances and energies, per Nb, are from rougher runs with fewer k-points, on the structure relaxed from parallel spins. With the two compared states relaxed and with the full k-points, this state lies 11.0 meV per Nb below parallel spins. The list leaves out further states, from +62 up. In the list, the state at +106 is a metal."]}}